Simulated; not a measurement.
{"formula": "PuRhGa", "space_group": "P-62m", "property": "relaxed structure and formation energy", "method": {"name": "r²SCAN", "program": "dft", "known_error": "On compounds of Pa to Cm in our tests, with or without rVV10, it missed over 50 measured formation enthalpies by 0.07 to 0.08 eV per atom and 147 volumes by 2.2% on average."}, "notes": ["A learned potential took the relaxation's first steps, and DFT finished it. No distortion of lower symmetry was looked for, except any that an order of spins or orbitals brings, so the crystal may be unstable against one.", "The values with spin–orbit coupling rest on a further run, with no atom moved and the spins started along c. All the others leave it out. With Pa to Cm we haven't tested the coupling's effect on the formation energy, which can differ much between functionals.", "The hull is built from a list of measured and predicted phases of these elements, in the same method. Most of those were relaxed by a learned potential and then loosely by DFT, which in a few left the potential's cell as it was.", "In our tests the cohesive energies of 22 transition metals missed by 0.4 eV per atom on average, and a compound carries its elements' errors in proportion.", "In our tests the cohesive energies of Th to Cm missed by up to 1 eV per atom.", "The density takes Pu's mass number as 244.", "The states at the Fermi level are averaged over about 0.1 eV.", "A label such as Rh1 counts that element's sites, in the structure's order.", "A partly filled 5f shell has several states in r²SCAN, and a calculation can end in one that is up to 0.1 eV per atom above the lowest, with another gap and another ranking of the magnetic orders. In our tests, r²SCAN's volumes for metals with moments on plutonium ran from 6% too small to 10% too large.", "The moments on plutonium are the spins alone, without the orbital moment, which opposes the spin and is usually as large or larger. The real moments on plutonium, and their order, may be quite different, and in many such metals they vanish. With five 5f electrons plutonium's real moment is about 1 μB at most, and with six it is zero, so a larger spin here doesn't mean a larger real moment.", "Plutonium has no stable isotope, so this crystal is radioactive.", "DFT can miss strong correlation in the 5f bands of plutonium, so the real states at the Fermi level may be quite different.", "r²SCAN can give a metal moments that are too large, or that the real one lacks, and can choose the wrong order."], "caution": "Some of these results are doubtful; see the notes after them.", "structure": {"cell": {"a": 7.072, "c": 3.955}, "sites": [["Pu", "3f", 0.4223, 0, 0], ["Rh", "1a", 0, 0, 0], ["Rh", "2d", "1/3", "2/3", 0.5], ["Ga", "3g", 0.759, 0, 0.5]], "relaxed_in": "r²SCAN", "before_relaxation": {"source": "a calculated one from the Materials Project", "left_out_as_compressed": true, "compared_with": "the relaxed cell, which is over 3% larger"}}, "values": {"formation_energy_eV_per_atom": -0.769, "energy_above_hull_meV_per_atom": 0, "cohesive_energy_eV_per_atom": 4.61, "band_gap_eV": 0.0, "states_at_fermi_level_per_eV_per_atom": 1.06, "unenhanced_sommerfeld_coefficient_mJ_per_K2_per_mol_of_atoms": 2.5, "density_g_per_cm3": 12.12, "volume_Å3_per_atom": 19.03, "magnetic_order": "antiferromagnetic", "kind_of_order_is_decided_in_this_method": true, "net_moment_μB_per_formula_unit": 0.0, "formation_energy_with_spin_orbit_eV_per_atom": -0.79, "band_gap_with_spin_orbit_eV": 0.0, "states_at_fermi_level_with_spin_orbit_per_eV_per_atom": 1.12, "dimensions_of_bonding": 3, "is_polar": false, "nearest_neighbours_Å": {"Rh–Ga": 2.61, "Pu–Rh": 2.89}, "neighbours": {"Pu": "5 Rh (4 at 2.89 and 1 at 2.99 Å) and 6 Ga (2 at 3.10 and 4 at 3.26 Å)", "Rh1": "6 Ga at 2.61 Å and 3 Pu at 2.99 Å", "Rh2": "3 Ga at 2.74 Å and 6 Pu at 2.89 Å", "Ga": "4 Rh (2 at 2.61 and 2 at 2.74 Å), 2 Ga at 2.95 Å and 6 Pu (2 at 3.10 and 4 at 3.26 Å)"}, "shortest_distances_of_other_pairs_Å": {"Pu–Pu": 3.66, "Rh–Rh": 3.96}, "lowest_mixture_of_other_formulas": [{"formula": "Pu2Rh3Ga", "space_group": "R-3m", "share_of_atoms": 0.5, "formation_energy_eV_per_atom": -0.795, "structure_is_from": "Alexandria"}, {"formula": "Pu2RhGa3", "space_group": "P6_3/mmc", "share_of_atoms": 0.5, "formation_energy_eV_per_atom": -0.691, "structure_is_from": "OQMD"}], "energy_above_that_mixture_meV_per_atom": -26}, "notes_on_the_results": {"notes": ["The formation energy is relative to distorted δ-Pu (not its usual form, antiferromagnetic in r²SCAN, unlike the real metal), fcc Rh and α-Ga.", "Another structure of this formula, one built by analogy with a form of CeRhGa, in space group Pnma, lies 11 meV per atom above the crystal.", "The relaxed crystal is itself among the listed phases, one from the Materials Project, and the Materials Project or the COD lists a sample in its space group.", "In its magnetic order, a distortion shifts atoms by up to 0.06 Å, which is averaged out in the structure that is given."]}, "run_times": {"relaxation_and_ground_state": ["r²SCAN single point, 3 runs (9 atoms, spin-polarised): from 51 s (96 k-points) to 4.6 min (637 k-points) on 4 vCPUs, summing to 7.6 min.", "r²SCAN single point, 13 runs (spin-polarised): from 46 s to 11 min (both of those: 18 atoms, 180 k-points, light settings) on 16 vCPUs (AMD EPYC), summing to 35 min.", "r²SCAN relaxation, 4 runs (spin-polarised): from 2.2 min (9 atoms, 270 k-points, 7 steps) to 12 min (18 atoms, 135 k-points, 9 steps) on 16 vCPUs (AMD EPYC), summing to 26 min.", "r²SCAN relaxation (18 atoms, 384 k-points, spin-polarised, 4 steps): 36 min on 32 vCPUs (AMD EPYC).", "r²SCAN relaxation, with its SCF unconverged (18 atoms, 384 k-points, spin-polarised): 13 min on 16 vCPUs (AMD EPYC).", "r²SCAN single point with band energies (18 atoms, 384 k-points, bands at 133 k-points, spin-polarised): 6.6 min on 16 vCPUs (AMD EPYC).", "r²SCAN single point with density of states (18 atoms, 64 k-points, 512-point k-mesh for the density of states, spin-polarised): 2.9 min on 16 vCPUs (AMD EPYC).", "r²SCAN+SOC single point with density of states (18 atoms, 64 k-points, 512-point k-mesh for the density of states): 28 min on 16 vCPUs (AMD EPYC).", "Together these used 49 vCPU-hours."]}}